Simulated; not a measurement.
{"film": "amorphous In–Ga–Zn oxide (In:Ga:Zn = 1:2:1)", "defect": "a proton", "series": "Protons in whole cells of amorphous In–Ga–Zn oxides, from film to film", "method": "Plane-wave PAW DFT in our DFT code, at the one k-point (¼, ¼, ¼) and at the film's own fixed lattice. r²SCAN found the structures, with the middle of a smooth cutoff at 330 eV in the searches and then at 540 eV. HSE06, DD-PBE0 and HISS are single points at those structures, at 510 eV. DD-PBE0 has 1/ε∞ = 0.287 of exact exchange, by the film's calculated ε∞, and HISS is a double range-separated hybrid. An even number of electrons was relaxed without spin, and then tested for a lower magnetic state in r²SCAN, but not in the hybrids. \"HSE06, relaxed\" has each structure converged again in HSE06. The search alone was at the k-point (½, ½, ½). A site is named by the metals about its O in the perfect film. The proton was relaxed from three starts on every O, and from more on the lower ones, with no anneal of the film. The hydride was relaxed in holes throughout the cell, and again about the lowest. A minimum or a hop wasn't kept if its atoms that move over 0.5 Å are 20 or more, and form a chain across the cell, and so join their own images. A glass can relax for good when it's disturbed. So at low or limiting minima the defect was undone and the film relaxed, and any gain of over 0.05 eV was added back there, and at each minimum that is nearer to that film than to the first. That test can miss a gain, so a low site may still owe some of its depth to one. It can also find a gain that a form hadn't taken, which puts that form too high. H⁻ was also searched at a few single sites of the same cell, at (¼, ¼, ¼) and with its hops. The lowest of those forms count too where, after tests for a chain and for a gain, they lie clearly under the others in r²SCAN or in a hybrid's single point. At −1, H was also searched throughout the cell as a hydroxyl beside two electrons that metals trap, mostly by drawing two metals together as the O between them made way. That search was at (¼, ¼, ¼), and passed over any form whose undoing left the glass itself lower. Each such form has its own correction for images. It had no hops, so how fast it arises is unknown. Hops between those minima were then tried in rounds, the likeliest to carry the flow first, by nudged elastic bands or from guessed saddles, and each saddle was converged and relaxed down both sides. It gets the lesser of their gains, and lies no lower than either. A converged elastic band also joins its own ends, at its top, and a low one that failed to was run longer, with twice the images. A band can step over a narrow saddle or a gain, or pass through a minimum or a hop that spans the cell, and so may join its ends too low. The search paired only minima whose O lie within 3.5 Å in the perfect film, and tried at most two hops between two O. But the film can shift two O together, so a last stage also allowed pairs whose O lie further apart, and any hop that was guessed to be low. It tried those that were likely to lower the way across, in up to six rounds. The long-range barrier is the top of the lowest way that was found from a site to its own periodic image, over the cell's lowest site, without the zero-point energy. The diffusivity D is that of one defect in equilibrium on the whole periodic network, as the mean of three axes. The search aims at the lowest way in any direction, so D is often that of one channel, which repeats from cell to cell. Rates are from harmonic transition-state theory with quantum modes and no thermal expansion, times Skodje and Truhlar's tunnelling factor for a parabolic barrier. A prefactor is one saddle's rate divided by exp(−barrier/kT), so it includes the zero-point energy, which the barrier leaves out. Every method's rate has r²SCAN's prefactor, in which any other mode within 15 cm⁻¹ of zero counts as 15. The modes are the whole cell's, at the search's settings. A site's share of the time includes its vibrations' free energy, and a rate from the lowest site counts only for that site's share. Only the sites and saddles that matter most were converged at 540 eV, and have their own hybrids and modes. The rest keep the search's energies, moved as those moved on average, though a hybrid can reorder them by a few tenths of an eV. A linear fit of ours, of the hybrids' energies to interatomic distances, then picked any further minima of charge +1 that a hybrid might put under the lowest, and up to three of those were converged too. One was passed over if it lay in another relaxed film, or if its own or a neighbour's undoing showed a gain in r²SCAN, or by that fit one of over half its depth in a hybrid. No value is the fit's. It also picked saddles to converge, where their assumed heights made a hybrid's way across seem too low or too high. A step's free energy is never taken as lower than that of either end. Where unconverged minima more than halved D in that way, the weightiest were converged too. A missed hop would make D too low, and a missed deeper site too high. A real film also has rarer and deeper sites than one cell, and other defects that trap, so fewer defects should move more slowly there. A formation energy has the Fermi level at the same method's conduction edge, with the atoms at rest, counts O from ½O₂ and H from ½H₂, and has Kumagai and Oba's correction for a charge's images, as the mean over the cell's converged structures at that charge. The level is the Fermi level at which the lowest forms that were found at the two charges tie, wherever they lie in the cell. It's counted from that edge, so one in the gap is negative. D at the edge is for the Fermi level at the conduction edge, if the proton freely becomes the cell's lowest hydride or, where that was searched, its lowest hydroxyl beside two trapped electrons, which are assumed not to move. It counts H's own three modes in each. A hydride can in fact hop, which may raise it by several decades where the (+1/−1) level is in the gap, while a lower form at −1 would lower it. In, Ga and Zn count as bonded to O within 2.65, 2.35 and 2.5 Å, and to H within 2.45, 2.2 and 2.25. A bond to O is broken or made if it passes that by 0.15 Å on both sides.", "film's_making": "The film is modelled by 8 cubic, periodic and stoichiometric cells of 171 atoms, with no surface and no hydrogen of their own. A learned potential cooled each from a melt, at 10 K/ps from 1,900 to 700 K, at no pressure. r²SCAN relaxed the cells to zero pressure, though a cube keeps a shear stress of about 1 GPa, and aged them: it put a vacancy (neutral, and +2) or a proton at each O, or a hydride beside each metal atom, relaxed, undid that and relaxed again, and kept any form that was over 0.04 eV lower with no O–O or metal–metal bond. A wider search can still find lower ones. A sputtered or ALD film isn't made so, and its structure may differ.", "known_errors": "In six cells of different compositions, r²SCAN's search went on with more starts at every O and about 70% more hops, but within its limits on which minima it pairs. That moved the barrier by at most 0.04 eV (3%), and D at 300 °C by at most 0.4 of a decade. An anneal by a learned potential, of 32 ps at up to 900 K, then led to a deeper site in two, by 0.12 and 0.18 eV (9 and 15% of the barrier, and about a decade in D), or in all six, by up to 0.5, if changes that span the cell count. In 14 cells the lowest site and the two weightiest saddles were converged again in a cell eight times as large, in r²SCAN at the lower cutoff and with no new search. The heights of 27 saddles moved by 0.12 eV (root mean square; 9% of the mean barrier), and by up to 0.3, while 1 didn't converge. None of those cells was of lowered density. Some of a site's depth in a hybrid may be a gain of the film's that r²SCAN lacks. The remaining tests were of single hops in such films. At the full cutoff and with opposite finite differences, 12 hops' r²SCAN prefactors moved by 0.08 of a decade (root mean square; 20%), but the harmonic approximation itself wasn't tested. At the same structures, 31 r²SCAN barriers differed in VASP by 0.05 eV (root mean square; 6%). Against the RPA at the same structures, 36 barriers of defects with H were on average 12% lower in r²SCAN, and 7 to 8% in HSE06 and DD-PBE0, while HISS's scattered by 12%. For 24 of bare vacancies, the root mean square difference was 5% in HSE06 and DD-PBE0, 10% in r²SCAN and 14% in HISS.", "lab_check": "For H⁺ in crystalline In₂O₃, HSE06's diffusivity at 450 °C was 6 times the measured one, within our bar of 30 times, but its activation energy was 44% (0.21 eV) too high, which misses our bar of 25%. In amorphous InGaZnO₄, HSE06's diffusivity (a geometric mean of eight cells) was off from four measured ones by a factor of 12 (from the logarithms' root mean square), within the bar of 30, being about 12 times too low at 100 °C and 19 times too high at 400. Its activation energy was 54% (0.44 eV) over the slope through those four, which misses the bar of 25%, and the other methods' were 46 to 68% over. The search was widened after the first comparison, in which HSE06 had a factor of 14 and 61%. The four are from one study, by way of a later paper's figure, of films rich in H whose ratio we took to be 1:1:1, and don't lie on one line: deuterium's slope up to 200 °C is 0.89 eV, and H's from 300 °C is 1.29. In crystalline ZnO, where we set no bar as measured slopes disagree, HSE06's diffusivity at 300 °C was about 85 times two measured ones, which traps may lower. Models of films' anneals and transistors' drift that were built on like calculations have missed their tests against measurements.", "cell": {"name": "cell 5", "atoms": "In18 Ga36 Zn18 O99", "side_Å": 13.03, "film's_density_g/cm³": 5.66, "defects_per_cm³": "5e+20"}, "search": "444 relaxations and 439 tried hops (34 of them in the last stage) gave 359 minima and 343 saddles that were kept. Of those, 8 sites and 20 tops were converged at 540 eV and kept, which in r²SCAN at 300 °C have 94% of the defect's time and 76% of the resistance. The main ones are given.", "lowest_sites": [{"site": "O 149 (In3)", "hydrogen": [{"nearest_O_Å": 0.972, "next_O_Å": 2.43, "between_those_O_Å": 3.37, "nearest_O's_metals": "In at 2.16 Å (5 O), In at 2.27 Å (6 O), In at 2.57 Å (5 O)", "Bader_charge_e": 0.6}], "film's_change": {"furthest_move": "In by 0.57 Å", "move_over_0.5_Å": "1 In", "bonds_broken": "1 In–O", "bonds_made": "1 In–O"}, "over_the_lowest_eV": {"r²SCAN": 0.0, "HSE06": 0.0, "DD-PBE0": 0.0, "HISS": 0.01, "HSE06, relaxed": 0.0}, "share_of_the_defect's_time_in_r²SCAN": {"100 °C": "18%", "400 °C": "12%"}}, {"site": "O 149 (In3)", "hydrogen": [{"nearest_O_Å": 0.971, "next_O_Å": 2.51, "between_those_O_Å": 3.43, "nearest_O's_metals": "In at 2.16 Å (5 O), In at 2.27 Å (6 O), In at 2.57 Å (5 O)", "Bader_charge_e": 0.6}], "film's_change": {"furthest_move": "Zn by 0.73 Å", "move_over_0.5_Å": "1 Zn", "bonds_broken": "1 Zn–O", "bonds_made": "1 Zn–O"}, "over_the_lowest_eV": {"r²SCAN": 0.01, "HSE06": 0.01, "DD-PBE0": 0.0, "HISS": 0.0, "HSE06, relaxed": 0.02}, "share_of_the_defect's_time_in_r²SCAN": {"100 °C": "12%", "400 °C": "12%"}}, {"site": "O 149 (In3)", "hydrogen": [{"nearest_O_Å": 0.971, "next_O_Å": 2.43, "between_those_O_Å": 3.37, "nearest_O's_metals": "In at 2.17 Å (5 O), In at 2.26 Å (6 O), In at 2.57 Å (5 O)", "Bader_charge_e": 0.6}], "film's_change": {"furthest_move": "O by 0.29 Å"}, "over_the_lowest_eV": {"r²SCAN": 0.03, "HSE06": 0.04, "DD-PBE0": 0.05, "HISS": 0.08, "HSE06, relaxed": 0.04}, "share_of_the_defect's_time_in_r²SCAN": {"100 °C": "39%", "400 °C": "38%"}}], "lowest_way_across_in_r²SCAN": {"steps": 24, "sites": "O 159 (InGaZn), O 81 (In2Zn), O 97 (In2Ga), O 117 (InGaZn), O 131 (Ga2), O 132 (Ga2Zn), O 111 (InGa2), O 96 (InGaZn), O 130 (Ga3Zn), O 153 (Ga2Zn), O 159 (InGaZn)"}, "limiting_steps": [{"step": "the proton turns on its O", "top": "a saddle", "sites": ["InGaZn2"], "H_moves_Å": 2.63, "film's_change": {"furthest_move": "O by 1.12 Å", "move_over_0.5_Å": "1 O", "bonds_broken": "1 Zn–O", "bonds_made": "1 In–O and 1 Ga–O"}, "hydrogen": [{"nearest_O_Å": 0.979, "next_O_Å": 2.09, "between_those_O_Å": 2.82, "nearest_O's_metals": "Ga at 1.91 Å (4 O), Zn at 2.13 Å (4 O), Zn at 2.35 Å (4 O)", "Bader_charge_e": 0.6}], "atoms_within_3.5_Å_of_the_moving_H_xyz": "H 0.00 0.00 0.00; O -0.23 0.89 0.34; Zn -1.88 -0.33 -0.81; O -1.09 -1.79 0.11; O 1.65 -1.48 -0.30; Ga 1.40 1.19 1.28; O -0.94 -0.08 -2.53; O 2.73 1.17 0.03; Ga 2.72 -0.27 -1.18; O 1.62 -0.12 2.50; Zn -1.00 2.82 -0.13; In 0.33 -3.10 -0.88; In 2.00 -2.06 1.77", "imaginary_wavenumber_cm⁻¹": 280, "over_the_lowest_site_eV": {"r²SCAN": 1.14, "HSE06": 1.2, "DD-PBE0": 1.24, "HISS": 1.37, "HSE06, relaxed": 1.22}, "share_of_the_network's_resistance_in_r²SCAN": {"100 °C": "44%", "400 °C": "12%"}}, {"step": "the proton moves to another O", "top": "a saddle", "sites": ["InGaZn", "In2GaZn"], "H_moves_Å": 2.21, "film's_change": {"furthest_move": "Zn by 1.18 Å", "move_over_0.5_Å": "1 Zn and 1 In", "bonds_broken": "1 In–O, 1 Ga–O and 1 Zn–O", "bonds_made": "1 Zn–O"}, "hydrogen": [{"nearest_O_Å": 1.227, "next_O_Å": 1.23, "between_those_O_Å": 2.37, "nearest_O's_metals": "Ga at 1.83 Å (4 O), Zn at 1.97 Å (4 O), In at 2.22 Å (5 O)", "Bader_charge_e": 0.62}], "atoms_within_3.5_Å_of_the_moving_H_xyz": "H 0.00 0.00 0.00; O 0.04 0.00 -1.23; O -0.13 0.60 1.06; In -0.48 2.07 -0.61; Ga -1.42 -0.96 -1.76; O 1.65 1.98 -0.51; In 1.98 1.11 1.45; O -1.72 -2.17 -0.42; O 1.37 -2.56 -0.21; Zn 1.52 0.26 -2.50; Ga -0.69 0.91 2.87; O 2.22 -0.80 2.29; O -2.48 2.21 0.05; O -2.84 0.12 -1.86; Zn -0.34 -3.39 0.20", "imaginary_wavenumber_cm⁻¹": 1065, "over_the_lowest_site_eV": {"r²SCAN": 1.06, "HSE06": 1.12, "DD-PBE0": 1.17, "HISS": 1.34, "HSE06, relaxed": 1.13}, "share_of_the_network's_resistance_in_r²SCAN": {"100 °C": "4%", "400 °C": "15%"}}, {"step": "the proton moves to another O", "top": "a saddle", "sites": ["GaZn3", "InGaZn"], "H_moves_Å": 2.37, "film's_change": {"furthest_move": "Zn by 0.30 Å"}, "hydrogen": [{"nearest_O_Å": 1.194, "next_O_Å": 1.31, "between_those_O_Å": 2.47, "nearest_O's_metals": "Ga at 1.86 Å (4 O), Zn at 2.16 Å (6 O), In at 2.21 Å (6 O)", "Bader_charge_e": 0.6}], "atoms_within_3.5_Å_of_the_moving_H_xyz": "H 0.00 0.00 0.00; O 0.75 0.66 -0.66; O -0.52 -0.62 1.03; Zn 1.05 0.84 1.47; Ga 1.41 -0.63 -1.83; Ga -2.16 0.18 1.33; O -0.36 2.38 1.05; O 2.46 -0.74 0.86; O -2.62 0.66 -0.38; Zn -1.87 -0.04 -2.00; O -0.17 -0.40 -2.90; O 1.33 -2.37 -1.17; Ga 1.64 -2.41 0.82; In 0.91 2.86 -0.65; Zn -1.42 -2.46 1.70", "imaginary_wavenumber_cm⁻¹": 1052, "over_the_lowest_site_eV": {"r²SCAN": 1.19, "HSE06": 1.27, "DD-PBE0": 1.32, "HISS": 1.47, "HSE06, relaxed": 1.29}, "share_of_the_network's_resistance_in_r²SCAN": {"100 °C": "10%", "400 °C": "7%"}}, {"step": "the proton moves to another O", "top": "a saddle", "sites": ["Ga2Zn", "InGaZn"], "H_moves_Å": 2.63, "film's_change": {"furthest_move": "O by 0.41 Å"}, "hydrogen": [{"nearest_O_Å": 1.199, "next_O_Å": 1.3, "between_those_O_Å": 2.38, "nearest_O's_metals": "Ga at 1.98 Å (6 O), Zn at 2.09 Å (5 O), In at 2.14 Å (6 O)", "Bader_charge_e": 0.59}], "atoms_within_3.5_Å_of_the_moving_H_xyz": "H 0.00 0.00 0.00; O -0.74 -0.66 -0.68; O 0.34 0.27 1.22; Ga -1.45 -0.62 1.17; In 0.78 -2.15 -0.91; O -2.23 1.18 0.84; Ga 1.75 -0.68 1.93; O -0.62 -2.40 1.49; O 2.11 -0.63 -2.02; O 2.24 -1.89 0.63; Zn -0.68 2.86 0.89; Zn -1.47 -0.80 -2.63; O 0.05 1.66 -2.80", "imaginary_wavenumber_cm⁻¹": 1202, "over_the_lowest_site_eV": {"r²SCAN": 1.12, "HSE06": 1.15, "DD-PBE0": 1.17, "HISS": 1.32, "HSE06, relaxed": 1.16}, "share_of_the_network's_resistance_in_r²SCAN": {"100 °C": "2%", "400 °C": "1%"}, "sets_the_barrier_in": ["r²SCAN"]}], "long-range_barrier_eV": {"r²SCAN": 1.12, "HSE06": 1.18, "DD-PBE0": 1.22, "HISS": 1.36, "HSE06, relaxed": 1.19}, "its_range_across_methods": {"eV": 0.24, "percent_of_their_mean": 20}, "that_barrier_plus_the_lowest_site's_formation_energy_eV": {"r²SCAN": 0.33, "HSE06": 0.57, "DD-PBE0": 1.02, "HISS": 0.97, "HSE06, relaxed": 0.6}, "level_(+1/−1)_between_the_lowest_forms,_with_H⁻_alone_at_−1,_from_the_conduction_edge_eV": {"r²SCAN": 0.45, "HSE06": 0.28, "DD-PBE0": -0.16, "HISS": -0.04, "HSE06, relaxed": 0.25}, "that_level_with_the_lower_of_H⁻_and_a_hydroxyl_beside_two_trapped_electrons_eV": {"r²SCAN": 0.26, "HSE06": 0.03, "DD-PBE0": -0.39, "HISS": -0.24, "HSE06, relaxed": 0.0}, "methods_agree_on_that_one's_sign": false, "diffusivity": {"100 °C": {"log10_of_D_in_cm²/s": {"r²SCAN": -15.2, "DD-PBE0": -16.5, "HISS": -18.3, "HSE06, relaxed": -16.1}, "range_in_decades": 3.1, "log10_of_D_at_the_edge": {"r²SCAN": -15.2, "DD-PBE0": -26.4, "HISS": -24.3, "HSE06, relaxed": -16.1}, "proton's_over_deuteron's_in_r²SCAN": 2.4}, "200 °C": {"log10_of_D_in_cm²/s": {"r²SCAN": -12.3, "HSE06": -12.9, "DD-PBE0": -13.3, "HISS": -14.7, "HSE06, relaxed": -13.0}, "range_in_decades": 2.4, "log10_of_D_at_the_edge": {"r²SCAN": -12.3, "HSE06": -12.9, "DD-PBE0": -20.9, "HISS": -19.3, "HSE06, relaxed": -13.0}, "proton's_over_deuteron's_in_r²SCAN": 2.2}, "300 °C": {"log10_of_D_in_cm²/s": {"r²SCAN": -10.4, "DD-PBE0": -11.3, "HISS": -12.4}, "range_in_decades": 1.9, "log10_of_D_at_the_edge": {"r²SCAN": -10.4}, "proton's_over_deuteron's_in_r²SCAN": 2.1}, "400 °C": {"log10_of_D_in_cm²/s": {"r²SCAN": -9.2, "HSE06": -9.5, "DD-PBE0": -9.8, "HISS": -10.8, "HSE06, relaxed": -9.6}, "range_in_decades": 1.6, "log10_of_D_at_the_edge": {"r²SCAN": -9.2, "HSE06": -9.6, "DD-PBE0": -14.8, "HISS": -13.7, "HSE06, relaxed": -9.6}, "proton's_over_deuteron's_in_r²SCAN": 1.9}}, "Arrhenius_fit_of_D": {"activation_energy_eV": {"r²SCAN": 1.0, "HSE06": 1.07, "DD-PBE0": 1.11, "HISS": 1.25, "HSE06, relaxed": 1.08}, "log10_of_D0_in_cm²/s": {"r²SCAN": -1.7, "HSE06": -1.5, "DD-PBE0": -1.5, "HISS": -1.4, "HSE06, relaxed": -1.5}}, "notes": ["The defect was undone at 59 minima of charge +1, and the film gained under 0.05 eV at each.", "At 1 of these sites and saddles the modes failed, or didn't suit a minimum or a saddle, so the others' stand in.", "In HSE06, DD-PBE0, HISS and relaxed HSE06 the barrier rests on a top that has only the search's energy, moved as the others' were.", "At 1 of the sites and tops that matter the run at the full cutoff failed or moved away, so the search's energy stands in."], "run_times": ["rough r²SCAN relaxations of a search, in our DFT code, 61 runs (171 atoms): 48 to 278 s each on 4 vCPUs (AMD EPYC, Intel Xeon).", "rough r²SCAN searches for saddles, from guesses or nudged elastic bands, with their descents, in our DFT code, 135 runs (172 atoms): 453 to 4,175 s each on 4 vCPUs (AMD EPYC, Intel Xeon).", "rough r²SCAN searches for saddles, from guesses or nudged elastic bands, with their descents, in our DFT code, 34 runs (172 atoms): 65 to 1,116 s each on 8 vCPUs (AMD EPYC, Intel Xeon).", "rough r²SCAN relaxations of a search, in our DFT code, 4 runs (171 atoms): 43 to 126 s each on 8 vCPUs (Intel Xeon).", "rough r²SCAN nudged elastic bands with twice the images, and their saddles and descents, in our DFT code (172 atoms): 4,022 s on 8 vCPUs (Intel Xeon).", "r²SCAN relaxation and single point, in our DFT code, 7 runs (172 atoms): 13 to 21 s each on one H200.", "single points in HSE06, DD-PBE0, HISS, with the search for lower states, in our DFT code, 18 runs (172 atoms): 38 to 79 s each on one H200.", "HSE06 relaxation and single point, in our DFT code, 7 runs (172 atoms): 22 to 33 s each on one H200.", "the whole cell's rough r²SCAN force constants, by finite differences, in our DFT code, 19 runs (172 atoms): 118 to 159 s each on one H200.", "r²SCAN saddle search and single point, in our DFT code, 10 runs (172 atoms): 13 to 27 s each on one H200.", "HSE06 saddle search and single point, in our DFT code, 11 runs (172 atoms): 27 to 41 s each on one H200.", "r²SCAN saddle search and single point, in our DFT code (172 atoms): 13 s on one H100.", "the molecule H₂ in each method, in our DFT code (2 atoms): 43 s on one H200.", "r²SCAN relaxation and single point, in our DFT code (172 atoms): 198 s on 8 vCPUs (Intel Xeon).", "single points in HSE06, DD-PBE0, HISS, with the search for lower states, in our DFT code, 10 runs (172 atoms): 45 to 65 s each on one H100.", "HSE06 relaxation and single point, in our DFT code (172 atoms): 40 s on one H100.", "the whole cell's rough r²SCAN force constants, by finite differences, in our DFT code, 10 runs (172 atoms): 134 to 208 s each on one H100.", "r²SCAN saddle search and single point, in our DFT code, 9 runs (172 atoms): 198 to 540 s each on 8 vCPUs (AMD EPYC, Intel Xeon).", "HSE06 saddle search and single point, in our DFT code, 9 runs (172 atoms): 30 to 45 s each on one H100."]}